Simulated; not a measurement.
{"material": "Ga0.75Sc0.25N with compensating vacancies on 2.08% of the cation sites and compensating vacancies on 2.08% of the N sites, stress-free", "wanted": "its permittivity, stiffness and piezoelectric constants", "series": ["Wurtzites with 1 anion vacancy and 1 cation vacancy, in a cell of 48 formula units, stress-free: the host changes", "Ga0.75Sc0.25N with n anion vacancies and n cation vacancies, in a cell of 48 formula units, stress-free: the number n changes"], "method": "Plane-wave PAW DFT in our DFT code, at 0 K, in a neutral periodic cell of 48 formula units, Ga35Sc12N47, with a smooth cutoff centred at 570 eV (510 in HSE06). Structures were searched with the learned potential PET-MAD, and relaxed on the forces of r²SCAN+rVV10. The cations are in one fixed quasi-random arrangement. Vacancies and guest anions are on the lowest sites that a search of the stress-free phase found. The cell's a and c are relaxed, and it keeps its hexagonal shape. Values in r²SCAN, PBEsol, LDA and HSE06 are each relaxed again in that functional, on its own lattice. Gaps are between the last filled and the first empty level on four k-points that include Γ, after a search for lower electronic states. Optical permittivities and Born charges are by perturbation theory, on k-points that our DFT code refines. The ions' harmonic response, the stiffness and the Berry phases are by finite differences on a shifted 2×2×2 k-mesh, and in HSE06 on those four points.", "definitions": "Permittivities are relative and at fixed strain, stiffnesses are at fixed field, and piezoelectric constants are the proper ones. All are those of one domain, with no part from moving walls, hopping defects or a change of phase. Axis 3 is c, from a cation to the anion that it bonds along c, and the tensors are averaged about it. d33f = e33/C33 and e31f = e31 − e33·C13/C33 are a clamped film's, kt² = e33²/(e33² + ε₀·ε33·C33), and the sound speed is the longitudinal one at open circuit. The effective polar frequency is that at which one vibration with all the Born charges' strength would give the ions' part of the permittivity. The shifts are means along axis 3, for a field or a strain along it, and linearity is tested only there. Coordinations are Hoppe's effective ones.", "known_errors": ["Mean errors of r²SCAN+rVV10 against measurements at room temperature, with marks that were set beforehand: undoped wurtzites' stiffness, 5% on 15 values (mark 10%); undoped wurtzites' piezoelectric constants, 17% on 6 values (mark 20%); undoped wurtzites' static permittivity, 8% on 5 values (mark 15%); d33 in wurtzite alloys other than AlScN, 57% on 4 values (mark 30%), which misses; their gain in d33, 37% on 6 changes with doping (mark 50%); wurtzites' optical permittivity, 12% on 11 values (mark 10%) and 37% on 5 changes with doping (mark 50%), which misses.", "For GaN alone, the sizes were off by these amounts: static permittivity +0 to +1% (2 values); stiffness −2 to +5% (5 values); optical permittivity +1% (1 value).", "Most alloys' measured values are films' or resonators', and laboratories differ by up to about half, so that error may not all be the method's. Strained films, GaN's piezoelectric constants and hosts other than AlN, GaN and ZnO weren't checked against measurements.", "Against denser k-meshes, in three alloys, the semilocal permittivities, stiffnesses and e33 moved by 0.2% at most, and the shears' e by under 2%.", "In 8 polar cells VASP, along our DFT code's patterns of shifts, differed on average by 12.6% in the ions' part of ε33, 1.2% in e33 and 0.3% in C33.", "In 12 nitride alloys, the standard deviation between two or three quasi-random arrangements was 0 to 8% in e33, 1 to 12% in d33f and 0 to 5% in ε33."], "phases": {"wurtzite": {"static_permittivity_33": {"r²SCAN+rVV10": 12.71, "r²SCAN": 12.71, "PBEsol": 13.42, "LDA": 13.06, "HSE06": 12.14}, "static_permittivity_11": {"r²SCAN+rVV10": 10.48, "r²SCAN": 10.52, "PBEsol": 11.1, "LDA": 10.8, "HSE06": 10.07}, "optical_permittivity_33": {"r²SCAN+rVV10": 5.85, "r²SCAN": 5.82, "PBEsol": 6.38, "LDA": 6.27, "HSE06": 5.4}, "optical_permittivity_11": {"r²SCAN+rVV10": 5.72, "r²SCAN": 5.69, "PBEsol": 6.2, "LDA": 6.11, "HSE06": 5.28}, "e33_C_per_m2": {"r²SCAN+rVV10": 1.4, "r²SCAN": 1.32, "PBEsol": 1.36, "LDA": 1.45, "HSE06": 1.34}, "e31_C_per_m2": {"r²SCAN+rVV10": -0.4, "r²SCAN": -0.36, "PBEsol": -0.38, "LDA": -0.41, "HSE06": -0.36}, "e15_C_per_m2": {"r²SCAN+rVV10": -0.26, "r²SCAN": -0.23, "PBEsol": -0.25, "LDA": -0.28, "HSE06": -0.24}, "d33_pm_per_V": {"r²SCAN+rVV10": 8.1, "r²SCAN": 7.4, "PBEsol": 8.3, "LDA": 8.6, "HSE06": 7.4}, "d31_pm_per_V": {"r²SCAN+rVV10": -3.1, "r²SCAN": -2.8, "PBEsol": -3.2, "LDA": -3.3, "HSE06": -2.7}, "d15_pm_per_V": {"r²SCAN+rVV10": -3.6, "r²SCAN": -3.2, "PBEsol": -3.7, "LDA": -3.9, "HSE06": -3.2}, "d33f_pm_per_V": {"r²SCAN+rVV10": 5.53, "r²SCAN": 5.2, "PBEsol": 5.69, "LDA": 5.74, "HSE06": 5.23}, "e31f_C_per_m2": {"r²SCAN+rVV10": -0.97, "r²SCAN": -0.89, "PBEsol": -0.94, "LDA": -1.03, "HSE06": -0.89}, "thickness_coupling_kt2_percent": {"r²SCAN+rVV10": 6.4, "r²SCAN": 5.7, "PBEsol": 6.1, "LDA": 6.7, "HSE06": 6.1}, "C33_GPa": {"r²SCAN+rVV10": 254, "r²SCAN": 253, "PBEsol": 240, "LDA": 253, "HSE06": 256}, "C11_GPa": {"r²SCAN+rVV10": 272, "r²SCAN": 270, "PBEsol": 257, "LDA": 272, "HSE06": 276}, "C12_GPa": {"r²SCAN+rVV10": 129, "r²SCAN": 125, "PBEsol": 122, "LDA": 132, "HSE06": 126}, "C13_GPa": {"r²SCAN+rVV10": 104, "r²SCAN": 101, "PBEsol": 99, "LDA": 108, "HSE06": 101}, "C44_GPa": {"r²SCAN+rVV10": 72, "r²SCAN": 73, "PBEsol": 67, "LDA": 70, "HSE06": 76}, "sound_speed_along_c_km_per_s": {"r²SCAN+rVV10": 7.21, "r²SCAN": 7.21, "PBEsol": 7.0, "LDA": 7.12, "HSE06": 7.26}, "gap_eV": {"r²SCAN+rVV10": 1.37, "r²SCAN": 1.42, "PBEsol": 1.16, "LDA": 1.18, "HSE06": 2.19}, "lattice_constants_A": {"r²SCAN+rVV10": [3.271, 5.208], "r²SCAN": [3.278, 5.223], "PBEsol": [3.273, 5.213], "LDA": [3.243, 5.165], "HSE06": [3.279, 5.218]}, "what_explains_them_in_r²SCAN+rVV10": {"c_over_a": 1.592, "mean_u": 0.3895, "least_and_most_buckling_of_a_column_A": [0.06, 0.69], "volume_per_cation_site_A3": 24.13, "density_g_per_cm3": 5.217, "by_element": {"Ga": {"coordination": 3.9, "bond_A": 1.95, "bader_charge_e": 1.64, "born_charge_11_33_e": [2.67, 2.75], "shift_against_N_pm_per_MV_per_cm": 0.29, "shift_against_N_pm_per_percent_of_strain": 0.86}, "Sc": {"coordination": 3.9, "bond_A": 2.075, "bader_charge_e": 1.89, "born_charge_11_33_e": [3.02, 3.27], "shift_against_N_pm_per_MV_per_cm": 0.4, "shift_against_N_pm_per_percent_of_strain": 2.01}, "N": {"coordination": 3.8, "bond_A": 1.974, "bader_charge_e": -1.7, "born_charge_11_33_e": [-2.76, -2.89]}}, "largest_shear_stress_that_the_held_shape_leaves_GPa": 0.5, "vacancies'_and_guest_anions'_sites": [{"what": "cation vacancy", "bonded_sites": ["N", "N", "N", "vacancy"], "nearest_vacancy_A": 2.0}, {"what": "anion vacancy", "bonded_sites": ["Ga", "Ga", "Sc", "vacancy"], "nearest_vacancy_A": 2.0}], "effective_polar_frequency_11_33_per_cm": [534, 466], "ions'_part_of_the_permittivity_33": {"linear": 6.86, "between fields of ±1 MV/cm": 6.86}, "with_the_ions_clamped": {"e33_C_per_m2": -0.82, "C33_GPa": 369}, "ions'_part_of_e33_C_per_m2": {"linear": 2.22, "between strains of ±0.5%": 2.22}}}}, "changes": {"from": "GaN with Sc on 25% of the cation sites, stress-free", "the wurtzite phase's static permittivity along c": {"r²SCAN+rVV10": 0.21, "r²SCAN": 0.14, "PBEsol": 0.21, "LDA": 0.24, "HSE06": 0.01, "methods_agree_on_the_sign": "too close to tell"}, "the wurtzite phase's e33, in C/m²": {"r²SCAN+rVV10": -0.12, "r²SCAN": -0.11, "PBEsol": -0.12, "LDA": -0.13, "HSE06": -0.11, "methods_agree_on_the_sign": "yes"}, "the wurtzite phase's d33 with its plane clamped, in pm/V": {"r²SCAN+rVV10": -0.11, "r²SCAN": -0.1, "PBEsol": -0.09, "LDA": -0.13, "HSE06": -0.1, "methods_agree_on_the_sign": "yes"}, "the wurtzite phase's thickness coupling kt², in %": {"r²SCAN+rVV10": -0.8, "r²SCAN": -0.7, "PBEsol": -0.7, "LDA": -0.8, "HSE06": -0.6, "methods_agree_on_the_sign": "yes"}, "the wurtzite phase's C33, in GPa": {"r²SCAN+rVV10": -15, "r²SCAN": -17, "PBEsol": -16, "LDA": -16, "HSE06": -17, "methods_agree_on_the_sign": "yes"}}, "r²SCAN+rVV10_structure_of_the_wurtzite_phase": {"cell_A": [[9.812, 0.0, 0.0], [0.0, 11.33, 0.0], [0.0, 0.0, 10.416]], "fractional_positions": {"Ga": "0.0008 0.0033 0.0007; 0.1643 0.2502 0.0013; 0.9954 0.1597 0.2524; 0.1263 0.3944 0.2621; 0.9963 0.0001 0.5039; 0.1589 0.2481 0.5024; 0.9956 0.1684 0.7526; 0.1513 0.4127 0.7505; 0.9989 0.4988 0.0005; 0.0031 0.6682 0.2562; 0.1614 0.9157 0.2574; 0.9907 0.4996 0.5035; 0.1599 0.7509 0.5036; 0.9948 0.6654 0.7497; 0.1620 0.9201 0.7503; 0.3372 0.1716 0.2600; 0.5075 0.2497 0.5018; 0.3360 0.4968 0.9310; 0.5045 0.7513 0.9995; 0.5061 0.9217 0.2564; 0.5116 0.7505 0.5032; 0.5066 0.9165 0.7484; 0.8362 0.2483 0.0018; 0.6656 0.1610 0.2545; 0.6742 0.9991 0.5040; 0.8331 0.2502 0.5032; 0.6760 0.1634 0.7515; 0.8380 0.4171 0.7567; 0.6654 0.5065 0.9996; 0.8386 0.7498 0.0011; 0.8397 0.9166 0.2543; 0.6751 0.5032 0.5071; 0.8354 0.7514 0.5041; 0.6783 0.6724 0.7536; 0.8407 0.9162 0.7514", "Sc": "0.1571 0.7514 0.9999; 0.3327 0.0034 0.0111; 0.5040 0.2574 0.0050; 0.3345 0.9958 0.4863; 0.3304 0.1624 0.7431; 0.5158 0.4141 0.7241; 0.3386 0.6649 0.2441; 0.3270 0.4982 0.5106; 0.3350 0.6803 0.7474; 0.6734 0.9976 0.9986; 0.8156 0.4152 0.2427; 0.6703 0.6734 0.2467", "N": "0.0027 0.9995 0.1901; 0.1644 0.2457 0.1918; 0.9972 0.1642 0.4405; 0.1518 0.4123 0.4386; 0.0000 0.0053 0.6912; 0.1527 0.2542 0.6875; 0.0006 0.1684 0.9413; 0.1623 0.4149 0.9408; 0.0097 0.5052 0.1883; 0.1659 0.7519 0.1995; 0.9986 0.6635 0.4438; 0.1514 0.9113 0.4430; 0.9982 0.5014 0.6905; 0.1529 0.7556 0.6931; 0.9903 0.6576 0.9360; 0.1610 0.9233 0.9378; 0.3300 0.9998 0.2180; 0.5016 0.2271 0.1942; 0.3315 0.1788 0.4502; 0.5062 0.4191 0.4984; 0.3341 0.9852 0.6882; 0.5120 0.2342 0.6920; 0.3259 0.1730 0.9416; 0.5078 0.4279 0.9299; 0.4943 0.7637 0.1867; 0.3354 0.6744 0.4474; 0.5170 0.9119 0.4426; 0.3197 0.5006 0.7150; 0.5173 0.7533 0.6896; 0.3374 0.6641 0.9535; 0.4983 0.9111 0.9357; 0.6738 0.9948 0.1988; 0.8335 0.2376 0.1891; 0.6711 0.1642 0.4442; 0.8320 0.4148 0.4439; 0.6749 0.9980 0.6940; 0.8351 0.2527 0.6917; 0.6782 0.1693 0.9365; 0.8350 0.4152 0.9468; 0.6608 0.5109 0.1808; 0.8511 0.7560 0.1881; 0.6733 0.6658 0.4475; 0.8366 0.9155 0.4430; 0.6911 0.5119 0.6957; 0.8389 0.7544 0.6907; 0.6711 0.6732 0.9426; 0.8480 0.9113 0.9379"}}, "run_times": ["one phase's search with PET-MAD, and its r²SCAN+rVV10 relaxations in our DFT code, 2 runs (94 atoms): 731 to 2,433 s each on 8 vCPUs (Intel Xeon).", "r²SCAN+rVV10 relaxations and responses to fields and strains, for 1 phase, in our DFT code (94 atoms): 6,743 s on 16 vCPUs (AMD EPYC 9755).", "the phases relaxed again in r²SCAN, in our DFT code, with steps from PET-MAD (94 atoms): 98 s on 8 vCPUs (AMD EPYC).", "r²SCAN relaxations and responses to fields and strains, for 1 phase, in our DFT code (94 atoms): 1,579 s on 16 vCPUs (AMD EPYC).", "the phases relaxed again in PBEsol, in our DFT code, with steps from PET-MAD (94 atoms): 48 s on 8 vCPUs (AMD EPYC).", "PBEsol relaxations and responses to fields and strains, for 1 phase, in our DFT code (94 atoms): 2,413 s on 16 vCPUs (AMD EPYC 9755).", "the phases relaxed again in LDA, in our DFT code, with steps from PET-MAD (94 atoms): 55 s on 8 vCPUs (AMD EPYC).", "LDA relaxations and responses to fields and strains, for 1 phase, in our DFT code (94 atoms): 2,618 s on 16 vCPUs (Intel Xeon).", "HSE06 relaxations and responses to fields and strains, for 1 phase, in our DFT code (94 atoms): 15,354 s on 16 vCPUs (AMD EPYC 9755)."]}